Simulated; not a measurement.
{"material": "PdH on SiGe(001)", "family": "metallic compounds on silicon and germanium", "design": {"semiconductor": "SiGe", "face": "(001)", "contact": "PdH"}, "name": "PdH on SiGe(001)", "semiconductor": "SiGe", "semiconductor_face": "(001)", "contact": "PdH", "contact_structure": "relaxed from COD 1539199", "contact_space_group": "Fm-3m", "spin": "none, so any magnetic order is left out", "terminating_element": null, "segregated_element": null, "method": "Periodic cells of alternating semiconductor and contact, each with two interfaces and its own orientation of the contact, which takes the strain. The learned potential PET-MAD chose each cell's endings and arrangement. Our DFT code then relaxed all but the semiconductor's middle in r²SCAN (PAW, 480 eV). That build's own runs of the bulk crystals set its energies and levels against tables of the crystals' lattices, energies of formation and HSE06 band edges. Those tables and the comparison with measurements were made beforehand, with older builds of our DFT code. The potential searched cells 2, 3 and 4 twice, on slabs with 6 and with 12 Å of the contact, and the first structure was kept unless the second was over 0.02 J/m² lower by that potential. A barrier joins r²SCAN's Fermi level to the bulk's HSE06 band edges through the electrostatic potential in that middle, with spin–orbit coupling in the valence edge. It and the interface energy are means of the cell's two interfaces. The interface energy is against the bulk semiconductor and the strained contact, whose strain energy is the learned potential's, at the chemical potentials given, which are in the middle of any range that is left free, and against the pure element for any added atoms. That with no reservoir has each cell at the potentials that favour it least, of those that the two crystals allow. A relaxation has settled once its forces are under 0.12 eV/Å and the next step promises under 0.03 eV, or once they are under 0.35 eV/Å and two steps have gained under 0.03 eV.", "check_against_measurements": {"summary": "This method failed its comparison with measurements on such contacts. Against published barriers of 12 compound contacts on Si and Ge, half of them sputtered nitrides and most with one reading, it was 0.30 eV off (root mean square). The difference between two contacts was 0.36 eV off, which is worse than the 0.26 eV of predicting none, and had the right sign in only 7 of 18 pairs that differ by 0.2 eV or more. Three of the nitrides, including the worst miss, had an amorphous layer at the interface, which the calculation lacks, but it fails without them too. SiGe and interface energies are unchecked. So these values are this method's, and aren't known to be a real contact's.", "properties": {}}, "notes": ["every interface is clean and at 0 K; the search lets the outer 3 to 4 Å of each crystal mix, which for a reactive metal can take up most or all of the contact, as that may be only 11 Å thick", "the search is short and can miss the lowest arrangement, and the barriers have no image lowering or band bending", "the k-mesh is shifted to leave out the zone's centre, so states at a band's very edge aren't sampled; a negative barrier means that the Fermi level lies in the band, and its size is rough", "VASP supplied the band edges' small steps from the k-mesh to the true extrema, and the spin–orbit shift", "SiGe is an ordered crystal, which stands for the alloy with equal parts"], "caution": "Some of these results are doubtful; see the notes after them.", "electron_barrier_eV": 0.72, "hole_barrier_eV": 0.31, "hse06_band_gap_eV": 1.03, "interface_energy_J_per_m2": -0.94, "interface_energy_with_no_reservoir_J_per_m2": -0.82, "values_are": "means over the cells", "cells_without_a_result": 0, "barrier_standard_error_eV": 0.07, "barrier_standard_error_is": "from the 0.14 eV by which such a contact's cells usually scatter", "chemical_potentials_against_the_elements_eV": {"Si": 0.01, "Ge": 0.01, "Pd": -0.07, "H": -0.07}, "cells": [{"contact_face": "(110)", "contact_strains_percent": [1.4, -4.4], "area_angstrom2": 46.1, "formula": "H29Ge27Pd38Si27", "electron_barrier_eV": 0.72, "hole_barrier_eV": 0.31, "interface_energy_J_per_m2": -0.89, "rough_electron_barriers_at_the_semiconductors_upper_and_lower_faces_from_the_field_in_its_middle_eV": [0.67, 0.78], "k_mesh": [6, 4, 1], "largest_force_eV_per_angstrom": 0.078, "relaxation_settled": true, "thickest_mixed_layer_angstrom": 3.5, "contact_atoms": 67, "contact_atoms_over_3.6_angstrom_from_the_semiconductors": 26, "structure_from_the_learned_potential": {"lattice_angstrom": [[3.921, 3.921, 0.0], [-7.841, 3.921, 0.0], [0.467, 0.908, 38.658]], "species": ["H", "H", "H", "H", "Pd", "H", "H", "Pd", "H", "Pd", "Pd", "Pd", "Pd", "H", "Si", "Si", "Si", "Pd", "Pd", "Pd", "Pd", "Pd", "Pd", "Ge", "Ge", "Ge", "Si", "Si", "Si", "Ge", "Ge", "Ge", "Si", "Si", "Si", "Ge", "Ge", "Ge", "Si", "Si", "Si", "Ge", "Ge", "Ge", "Si", "Si", "Si", "Ge", "Ge", "Ge", "Si", "Si", "Si", "Ge", "Ge", "Ge", "Si", "Si", "Si", "Ge", "Ge", "Ge", "Si", "Si", "Si", "Ge", "Ge", "Ge", "Si", "Si", "Pd", "Si", "Pd", "Pd", "Pd", "Pd", "Pd", "Ge", "Ge", "H", "H", "Pd", "Ge", "Pd", "Pd", "Pd", "H", "H", "H", "Pd", "Pd", "Pd", "Pd", "H", "H", "H", "H", "Pd", "H", "Pd", "H", "Pd", "H", "Pd", "H", "Pd", "H", "Pd", "H", "Pd", "H", "Pd", "H", "Pd", "H", "Pd", "H", "Pd", "H", "Pd", "H"], "cartesian_positions_angstrom": [[1.854, 2.748, -16.497], [-3.482, 3.748, -16.514], [-1.657, 6.694, -16.348], [-1.377, 4.476, -16.126], [-1.885, 2.79, -16.032], [1.346, 5.07, -16.2], [-0.311, 1.443, -15.875], [-6.992, 3.827, -15.781], [-3.747, 6.047, -15.71], [-5.371, 6.203, -14.893], [0.21, 4.41, -14.967], [-4.278, 3.406, -14.848], [-0.257, 1.77, -14.029], [-0.695, 5.727, -14.137], [-6.087, 4.226, -13.602], [-2.066, 3.537, -13.676], [1.972, 4.085, -13.379], [-1.966, 5.847, -12.834], [-3.965, 3.974, -12.134], [-0.099, 3.923, -12.086], [1.971, 2.068, -12.028], [-3.842, 7.828, -11.918], [-2.01, 1.962, -11.774], [-0.232, 5.926, -10.567], [-3.802, 5.806, -10.474], [0.057, 2.033, -10.354], [-2.051, 1.971, -9.109], [-5.778, 5.881, -9.041], [-1.974, 5.882, -8.949], [1.964, 3.942, -7.672], [-1.96, 3.889, -7.634], [-5.882, 3.942, -7.607], [-3.914, 3.92, -6.236], [-0.015, 0.011, -6.247], [0.01, 3.914, -6.256], [-3.921, 5.881, -4.852], [0.0, 1.96, -4.852], [-3.921, 1.96, -4.852], [-1.96, 1.96, -3.465], [-1.96, 5.881, -3.465], [1.96, 1.96, -3.465], [-1.96, 3.921, -2.079], [-5.881, 3.921, -2.079], [1.96, 3.921, -2.079], [0.0, 0.0, -0.693], [0.0, 3.921, -0.693], [-3.921, 3.921, -0.693], [0.0, 1.96, 0.693], [-3.921, 1.96, 0.693], [-3.921, 5.881, 0.693], [-1.96, 5.881, 2.079], [1.96, 1.96, 2.079], [-1.96, 1.96, 2.079], [-5.881, 3.921, 3.465], [1.96, 3.921, 3.465], [-1.96, 3.921, 3.465], [0.0, 3.921, 4.852], [-3.921, 3.921, 4.852], [0.0, 0.0, 4.852], [-3.928, 1.949, 6.25], [-3.916, 5.885, 6.224], [-0.009, 1.964, 6.256], [1.98, 2.015, 7.614], [-1.981, 5.835, 7.645], [-1.979, 1.956, 7.674], [-5.775, 3.935, 8.926], [-2.0, 3.892, 9.093], [1.952, 3.926, 9.061], [0.226, 0.3, 10.415], [-0.043, 3.864, 10.501], [-2.828, 5.807, 10.854], [-4.035, 3.735, 10.616], [-5.348, 6.774, 11.389], [-0.031, 2.012, 11.981], [-0.373, 5.687, 11.999], [-5.8, 4.08, 12.508], [-2.21, 3.606, 12.845], [1.786, 4.857, 12.715], [-3.822, 5.665, 13.104], [0.667, 1.271, 13.634], [-4.942, 3.001, 13.713], [1.788, 2.709, 14.12], [-0.377, 4.02, 14.417], [-0.811, 1.448, 14.75], [-2.019, 5.921, 14.789], [-4.06, 4.029, 15.046], [-2.726, 2.722, 15.288], [-5.361, 5.446, 15.4], [-3.838, 7.793, 15.4], [0.545, 5.348, 16.272], [-6.506, 4.627, 16.497], [-4.526, 6.622, 16.518], [-1.61, 3.588, 16.558], [-2.992, 4.957, 16.572], [0.023, 1.994, 16.806], [1.895, 4.005, 16.81], [-5.12, 3.299, 16.664], [-4.037, 4.093, 17.981], [-5.654, 5.698, 18.266], [0.841, 3.115, 18.02], [-0.441, 4.403, 17.781], [-2.065, 6.061, 17.937], [-3.505, 7.361, 18.101], [-1.106, 1.166, 18.007], [-2.342, 2.462, 18.179], [-4.569, 6.592, 19.518], [1.838, 4.161, 19.895], [0.387, 5.519, 19.479], [-4.826, 2.909, 19.191], [-6.537, 4.588, 19.539], [0.038, 1.954, 19.97], [-1.598, 3.621, 19.606], [-2.85, 4.896, 19.133], [-1.106, 1.167, 21.219], [-2.828, 2.776, 20.619], [-4.107, 4.079, 20.889], [-5.372, 5.462, 20.676], [0.915, 3.104, 21.144], [-0.394, 4.369, 20.692], [-2.24, 6.202, 21.57], [-3.355, 7.28, 20.661]]}, "structure_relaxed_in_r2scan": {"lattice_angstrom": [[3.921, 3.921, 0.0], [-7.841, 3.921, 0.0], [0.532, 0.944, 38.665]], "species": ["H", "H", "H", "H", "Pd", "H", "H", "Pd", "H", "Pd", "Pd", "Pd", "Pd", "H", "Si", "Si", "Si", "Pd", "Pd", "Pd", "Pd", "Pd", "Pd", "Ge", "Ge", "Ge", "Si", "Si", "Si", "Ge", "Ge", "Ge", "Si", "Si", "Si", "Ge", "Ge", "Ge", "Si", "Si", "Si", "Ge", "Ge", "Ge", "Si", "Si", "Si", "Ge", "Ge", "Ge", "Si", "Si", "Si", "Ge", "Ge", "Ge", "Si", "Si", "Si", "Ge", "Ge", "Ge", "Si", "Si", "Si", "Ge", "Ge", "Ge", "Si", "Si", "Pd", "Si", "Pd", "Pd", "Pd", "Pd", "Pd", "Ge", "Ge", "H", "H", "Pd", "Ge", "Pd", "Pd", "Pd", "H", "H", "H", "Pd", "Pd", "Pd", "Pd", "H", "H", "H", "H", "Pd", "H", "Pd", "H", "Pd", "H", "Pd", "H", "Pd", "H", "Pd", "H", "Pd", "H", "Pd", "H", "Pd", "H", "Pd", "H", "Pd", "H", "Pd", "H"], "cartesian_positions_angstrom": [[1.732, 2.76, -16.469], [-3.455, 3.686, -16.551], [-1.687, 6.69, -16.337], [-1.406, 4.466, -16.11], [-1.881, 2.788, -16.037], [1.314, 5.093, -16.17], [-0.316, 1.425, -15.962], [-6.994, 3.86, -15.794], [-3.72, 6.098, -15.702], [-5.39, 6.221, -14.919], [0.183, 4.428, -14.921], [-4.261, 3.441, -14.872], [-0.272, 1.759, -14.035], [-0.658, 5.795, -14.084], [-6.089, 4.184, -13.602], [-2.06, 3.552, -13.677], [1.961, 4.073, -13.377], [-1.959, 5.84, -12.779], [-3.961, 3.944, -12.134], [-0.085, 3.926, -12.057], [1.954, 2.045, -12.091], [-3.863, 7.815, -11.913], [-1.97, 1.949, -11.768], [-0.181, 5.952, -10.502], [-3.842, 5.782, -10.462], [0.082, 2.043, -10.317], [-2.045, 1.974, -9.074], [-5.777, 5.879, -8.986], [-1.986, 5.872, -8.969], [1.975, 3.946, -7.647], [-1.948, 3.899, -7.629], [-5.881, 3.92, -7.602], [-3.91, 3.916, -6.236], [-0.003, 0.009, -6.234], [0.014, 3.917, -6.247], [-3.921, 5.881, -4.852], [0.0, 1.96, -4.852], [-3.921, 1.96, -4.852], [-1.96, 1.96, -3.465], [-1.96, 5.881, -3.465], [1.96, 1.96, -3.465], [-1.96, 3.921, -2.079], [-5.881, 3.921, -2.079], [1.96, 3.921, -2.079], [0.0, 0.0, -0.693], [0.0, 3.921, -0.693], [-3.921, 3.921, -0.693], [0.0, 1.96, 0.693], [-3.921, 1.96, 0.693], [-3.921, 5.881, 0.693], [-1.96, 5.881, 2.079], [1.96, 1.96, 2.079], [-1.96, 1.96, 2.079], [-5.881, 3.921, 3.465], [1.96, 3.921, 3.465], [-1.96, 3.921, 3.465], [0.0, 3.921, 4.852], [-3.921, 3.921, 4.852], [0.0, 0.0, 4.852], [-3.922, 1.942, 6.254], [-3.922, 5.889, 6.21], [-0.02, 1.96, 6.254], [1.974, 2.002, 7.585], [-1.99, 5.836, 7.611], [-1.973, 1.936, 7.688], [-5.82, 3.93, 8.906], [-2.049, 3.902, 9.069], [1.913, 3.885, 9.076], [0.3, 0.304, 10.531], [-0.099, 3.889, 10.458], [-2.79, 5.781, 10.815], [-4.088, 3.755, 10.611], [-5.308, 6.724, 11.326], [-0.025, 2.101, 11.986], [-0.338, 5.686, 11.983], [-5.787, 4.085, 12.47], [-2.242, 3.589, 12.814], [1.829, 4.818, 12.661], [-3.771, 5.663, 13.075], [0.695, 1.288, 13.606], [-5.043, 3.108, 13.816], [1.867, 2.697, 14.09], [-0.366, 4.002, 14.352], [-0.763, 1.449, 14.7], [-2.007, 5.9, 14.811], [-4.073, 4.042, 15.074], [-2.754, 2.756, 15.365], [-5.394, 5.463, 15.444], [-3.876, 7.8, 15.407], [0.596, 5.266, 16.228], [-6.513, 4.618, 16.533], [-4.542, 6.632, 16.53], [-1.587, 3.555, 16.524], [-2.992, 4.972, 16.559], [-0.025, 2.026, 16.845], [1.917, 3.991, 16.841], [-5.148, 3.306, 16.575], [-4.03, 4.089, 17.989], [-5.668, 5.713, 18.271], [0.826, 3.109, 18.03], [-0.485, 4.462, 17.759], [-2.019, 6.019, 17.912], [-3.492, 7.403, 18.032], [-1.105, 1.156, 18.045], [-2.324, 2.467, 18.238], [-4.545, 6.584, 19.494], [1.799, 4.295, 19.884], [0.401, 5.514, 19.485], [-4.835, 2.967, 19.203], [-6.517, 4.57, 19.543], [0.052, 1.927, 20.026], [-1.598, 3.619, 19.603], [-2.906, 4.896, 19.15], [-1.088, 1.176, 21.272], [-2.854, 2.784, 20.605], [-4.082, 4.105, 20.884], [-5.378, 5.492, 20.65], [0.947, 3.109, 21.118], [-0.397, 4.375, 20.666], [-2.237, 6.244, 21.614], [-3.346, 7.257, 20.654]]}}, {"contact_face": "(111)", "contact_strains_percent": [4.6, -6.8], "area_angstrom2": 92.2, "formula": "H65Ge48Pd82Si51", "electron_barrier_eV": 0.75, "hole_barrier_eV": 0.29, "interface_energy_J_per_m2": -1.13, "rough_electron_barriers_at_the_semiconductors_upper_and_lower_faces_from_the_field_in_its_middle_eV": [0.81, 0.69], "depth_of_the_deepest_atom_whose_bonding_differs_from_the_bulks_angstrom": 4.1, "k_mesh": [4, 2, 1], "largest_force_eV_per_angstrom": 0.066, "relaxation_settled": true, "thickest_mixed_layer_angstrom": 3.6, "contact_atoms": 147, "contact_atoms_over_3.6_angstrom_from_the_semiconductors": 68, "structure_from_the_learned_potential": {"lattice_angstrom": [[-7.841, -0.0, 0.0], [-3.921, -11.762, 0.0], [-2.635, 0.107, 37.77]], "species": ["Pd", "Pd", "Pd", "Pd", "Pd", "Pd", "Pd", "Pd", "Pd", "Pd", "H", "H", "H", "H", "H", "H", "H", "H", "H", "H", "Pd", "Pd", "Si", "Si", "Pd", "Si", "Pd", "Pd", "H", "Pd", "Pd", "Pd", "Pd", "H", "Pd", "H", "Ge", "Pd", "Ge", "Pd", "Si", "Pd", "Pd", "Ge", "Pd", "Pd", "Pd", "Pd", "Ge", "Ge", "Ge", "Si", "Si", "Si", "Si", "Si", "Si", "Ge", "Ge", "Ge", "Ge", "Ge", "Ge", "Si", "Si", "Si", "Si", "Si", "Si", "Ge", "Ge", "Ge", "Ge", "Ge", "Ge", "Si", "Si", "Si", "Si", "Si", "Si", "Ge", "Ge", "Ge", "Ge", "Ge", "Ge", "Si", "Si", "Si", "Si", "Si", "Si", "Ge", "Ge", "Ge", "Ge", "Ge", "Ge", "Si", "Si", "Si", "Si", "Si", "Si", "Ge", "Ge", "Ge", "Ge", "Ge", "Ge", "Si", "Si", "Si", "Si", "Si", "Si", "Ge", "Ge", "Ge", "Ge", "Ge", "Ge", "Si", "Si", "Si", "Si", "Si", "Si", "Ge", "Ge", "Ge", "Ge", "Ge", "Pd", "Ge", "Pd", "Pd", "Pd", "Pd", "H", "Pd", "Pd", "Si", "Pd", "H", "Si", "Pd", "Pd", "Pd", "Si", "Pd", "Pd", "Pd", "Pd", "Si", "Si", "H", "Pd", "H", "H", "H", "Pd", "H", "H", "H", "H", "H", "Pd", "H", "Pd", "H", "Pd", "Pd", "Pd", "Pd", "Pd", "Pd", "Pd", "Pd", "Pd", "H", "H", "H", "H", "H", "H", "H", "H", "H", "H", "H", "H", "H", "Pd", "Pd", "Pd", "Pd", "Pd", "Pd", "Pd", "Pd", "Pd", "Pd", "Pd", "Pd", "Pd", "H", "H", "H", "H", "H", "H", "H", "H", "H", "H", "H", "H", "H", "Pd", "Pd", "Pd", "Pd", "Pd", "Pd", "Pd", "Pd", "Pd", "Pd", "Pd", "Pd", "Pd", "H", "H", "H", "H", "H", "H", "H", "H", "H", "H", "H", "H", "H"], "cartesian_positions_angstrom": [[-7.732, -6.869, -15.93], [-5.568, -8.804, -15.795], [-4.56, -0.712, -15.623], [-4.943, -6.138, -15.308], [-1.794, 0.007, -15.674], [-2.12, -5.028, -15.906], [-4.55, -3.406, -15.578], [-2.7, -7.782, -15.36], [-10.996, -10.564, -15.39], [-8.287, -9.71, -15.37], [-8.177, -4.572, -16.157], [-7.95, -0.338, -15.222], [-2.769, -3.486, -15.366], [-8.008, -2.582, -15.144], [-9.031, -8.29, -14.619], [-3.009, -1.12, -14.795], [-2.75, -6.127, -14.576], [-7.005, -8.364, -14.841], [-5.643, -2.076, -14.958], [-7.624, -5.992, -14.386], [-7.225, -4.134, -14.612], [-1.861, -2.473, -14.224], [-4.222, -8.935, -13.894], [-9.352, -11.266, -13.762], [-7.015, -1.368, -14.004], [-4.874, -4.543, -13.58], [-6.501, -6.274, -12.981], [-9.67, -9.04, -12.939], [-1.006, -1.202, -13.227], [-9.187, -6.056, -13.298], [-6.605, -9.107, -13.112], [-3.864, -6.769, -12.71], [-4.327, -1.482, -12.825], [-5.382, -7.659, -12.481], [-4.507, -10.979, -12.757], [-10.13, -7.281, -12.171], [-8.539, -3.853, -12.396], [-3.241, -4.071, -11.958], [-6.91, -11.31, -12.05], [-6.158, -3.566, -11.824], [-8.0, -7.617, -11.654], [-9.971, -11.437, -11.392], [-1.756, -1.638, -11.525], [-7.356, -1.655, -10.627], [-5.602, -7.826, -10.632], [-10.277, -7.917, -10.408], [-7.896, -5.558, -10.565], [-7.923, -9.683, -10.577], [-4.043, -2.251, -10.458], [-4.006, -9.989, -10.461], [-3.939, -5.726, -10.275], [-1.868, -1.922, -9.143], [-6.061, -5.822, -9.082], [-9.703, -9.939, -9.074], [-9.667, -5.852, -9.016], [-6.069, -9.82, -9.103], [-5.827, -1.979, -8.882], [-1.927, -3.863, -7.682], [-1.973, -0.01, -7.689], [-9.823, -7.866, -7.655], [-5.896, -7.834, -7.685], [-5.889, -3.959, -7.573], [-5.845, -0.01, -7.539], [-7.846, -7.851, -6.274], [-7.857, -3.912, -6.231], [-3.942, -7.843, -6.275], [-3.89, -3.916, -6.252], [-3.876, -0.002, -6.215], [-0.024, 0.004, -6.249], [-7.841, -5.881, -4.852], [-7.841, -1.96, -4.852], [-3.921, -5.881, -4.852], [-3.921, -1.96, -4.852], [-7.841, -9.802, -4.852], [-3.921, -9.802, -4.852], [-5.881, -9.802, -3.465], [-5.881, -5.881, -3.465], [-9.802, -9.802, -3.465], [-1.96, -5.881, -3.465], [-1.96, -1.96, -3.465], [-5.881, -1.96, -3.465], [-5.881, -7.841, -2.079], [-5.881, -3.921, -2.079], [-9.802, -7.841, -2.079], [-1.96, -3.921, -2.079], [-5.881, -11.762, -2.079], [-9.802, -11.762, -2.079], [-3.921, -11.762, -0.693], [-3.921, -7.841, -0.693], [-7.841, -11.762, -0.693], [-7.841, -7.841, -0.693], [-7.841, -3.921, -0.693], [-3.921, -3.921, -0.693], [-3.921, -9.802, 0.693], [-3.921, -5.881, 0.693], [-7.841, -9.802, 0.693], [-7.841, -5.881, 0.693], [-7.841, -1.96, 0.693], [-3.921, -1.96, 0.693], [-5.881, -1.96, 2.079], [-9.802, -9.802, 2.079], [-1.96, -1.96, 2.079], [-5.881, -9.802, 2.079], [-5.881, -5.881, 2.079], [-1.96, -5.881, 2.079], [-9.802, -11.762, 3.465], [-9.802, -7.841, 3.465], [-5.881, -11.762, 3.465], [-5.881, -7.841, 3.465], [-5.881, -3.921, 3.465], [-1.96, -3.921, 3.465], [-3.921, -3.921, 4.852], [-7.841, -11.762, 4.852], [-7.841, -3.921, 4.852], [-3.921, -11.762, 4.852], [-3.921, -7.841, 4.852], [-7.841, -7.841, 4.852], [-3.898, -1.976, 6.254], [-7.855, -9.808, 6.216], [-7.817, -1.961, 6.276], [-3.896, -9.794, 6.257], [-3.906, -5.893, 6.255], [-7.865, -5.87, 6.231], [-5.904, -9.746, 7.556], [-9.768, -9.803, 7.663], [-5.898, -5.764, 7.623], [-5.842, -1.956, 7.669], [-1.948, -2.145, 7.675], [-9.794, -6.004, 7.698], [-6.16, -7.741, 8.903], [-9.617, -11.743, 9.021], [-9.673, -7.934, 9.146], [-2.047, -4.108, 9.133], [-5.897, -3.895, 9.129], [-7.889, -6.159, 9.768], [-2.037, -0.766, 9.609], [-5.903, -10.092, 9.829], [-7.949, -3.029, 10.262], [-11.609, -11.797, 10.421], [-3.952, -3.481, 10.567], [-6.858, -1.621, 10.399], [-4.045, -0.013, 10.837], [-8.046, -8.82, 11.014], [-4.02, -9.453, 11.078], [-5.42, -7.481, 11.222], [-4.235, -1.708, 11.332], [-3.971, -5.598, 11.472], [-2.632, -7.569, 11.46], [-9.381, -4.856, 11.842], [-6.318, -4.796, 11.844], [-7.724, -6.741, 12.129], [-2.1, -1.895, 11.943], [-6.022, -1.709, 12.017], [-5.529, -10.828, 12.452], [-10.218, -10.512, 12.413], [-7.915, -3.034, 12.742], [-7.911, -10.456, 12.922], [-3.172, -3.108, 13.119], [-6.695, -8.467, 13.605], [-2.902, -7.339, 13.278], [-5.59, -4.734, 13.563], [-1.912, -5.027, 13.81], [-3.731, -4.76, 13.701], [-5.207, -9.571, 13.769], [-10.938, -11.792, 13.622], [-2.128, -0.813, 13.607], [-5.031, -1.789, 13.59], [-10.613, -9.427, 13.785], [-9.185, -6.76, 13.967], [-5.488, -7.161, 13.982], [-0.438, -1.211, 14.221], [-7.684, -7.512, 14.897], [-6.056, -3.153, 14.355], [-3.191, -2.135, 14.569], [-6.567, -5.886, 14.716], [-5.504, -0.369, 14.628], [-3.994, -10.233, 14.833], [-3.985, -7.428, 14.78], [-8.792, -3.935, 14.86], [-9.138, -9.382, 14.78], [-6.748, -11.094, 14.912], [-6.656, -4.132, 15.842], [-4.054, -2.999, 15.901], [-0.894, -2.284, 15.89], [-6.104, -1.224, 16.245], [-6.599, -6.533, 16.51], [-4.047, -5.814, 15.679], [-9.141, -4.596, 16.631], [-6.933, -9.563, 16.353], [-4.298, -8.861, 16.124], [-10.103, -7.632, 15.706], [-3.218, -0.811, 16.018], [-5.017, -11.225, 16.041], [-9.589, -10.673, 16.08], [-5.134, -7.041, 17.435], [-2.362, -6.046, 16.621], [-7.602, -5.235, 17.506], [-4.797, -4.425, 16.582], [-5.384, -9.84, 17.266], [-10.595, -8.765, 17.231], [-7.728, -7.924, 16.64], [-1.624, -0.913, 16.94], [-6.827, 0.179, 17.273], [-8.17, -10.574, 17.325], [-2.167, -3.454, 17.834], [-7.174, -2.582, 16.86], [-4.44, -1.668, 17.123], [-5.841, -5.472, 18.425], [-3.402, -4.704, 17.694], [-8.012, -3.81, 18.718], [-5.436, -2.456, 18.415], [-5.755, -8.002, 18.833], [-3.457, -7.331, 18.233], [-8.738, -6.618, 17.638], [-5.981, -10.746, 18.764], [-3.552, -10.153, 18.224], [-8.769, -9.085, 18.216], [-2.714, -2.132, 18.901], [-7.904, -1.159, 17.918], [-4.637, -0.2, 18.468], [-4.007, -8.244, 19.865], [-9.015, -7.448, 19.236], [-6.363, -6.527, 19.95], [-3.597, -5.52, 19.305], [-4.314, -11.002, 19.813], [-9.506, -10.126, 19.812], [-6.711, -9.324, 19.722], [-0.491, -2.046, 19.584], [-5.652, -1.13, 19.702], [-2.973, -0.412, 19.467], [-8.74, -4.748, 20.207], [-6.01, -3.844, 19.324], [-3.107, -2.895, 20.735], [-4.381, -6.626, 20.784], [-2.031, -6.122, 20.128], [-7.086, -5.168, 20.913], [-4.471, -4.033, 20.097], [-5.1, -9.588, 20.728], [-10.134, -8.537, 20.4], [-7.532, -7.778, 20.479], [-1.408, -0.624, 20.304], [-6.572, 0.735, 21.022], [-7.92, -10.305, 20.877], [-1.238, -3.109, 20.837], [-6.864, -1.988, 20.696], [-4.169, -1.164, 20.786]]}, "structure_relaxed_in_r2scan": {"lattice_angstrom": [[-7.841, 0.0, 0.0], [-3.921, -11.762, 0.0], [-2.588, 0.176, 37.783]], "species": ["Pd", "Pd", "Pd", "Pd", "Pd", "Pd", "Pd", "Pd", "Pd", "Pd", "H", "H", "H", "H", "H", "H", "H", "H", "H", "H", "Pd", "Pd", "Si", "Si", "Pd", "Si", "Pd", "Pd", "H", "Pd", "Pd", "Pd", "Pd", "H", "Pd", "H", "Ge", "Pd", "Ge", "Pd", "Si", "Pd", "Pd", "Ge", "Pd", "Pd", "Pd", "Pd", "Ge", "Ge", "Ge", "Si", "Si", "Si", "Si", "Si", "Si", "Ge", "Ge", "Ge", "Ge", "Ge", "Ge", "Si", "Si", "Si", "Si", "Si", "Si", "Ge", "Ge", "Ge", "Ge", "Ge", "Ge", "Si", "Si", "Si", "Si", "Si", "Si", "Ge", "Ge", "Ge", "Ge", "Ge", "Ge", "Si", "Si", "Si", "Si", "Si", "Si", "Ge", "Ge", "Ge", "Ge", "Ge", "Ge", "Si", "Si", "Si", "Si", "Si", "Si", "Ge", "Ge", "Ge", "Ge", "Ge", "Ge", "Si", "Si", "Si", "Si", "Si", "Si", "Ge", "Ge", "Ge", "Ge", "Ge", "Ge", "Si", "Si", "Si", "Si", "Si", "Si", "Ge", "Ge", "Ge", "Ge", "Ge", "Pd", "Ge", "Pd", "Pd", "Pd", "Pd", "H", "Pd", "Pd", "Si", "Pd", "H", "Si", "Pd", "Pd", "Pd", "Si", "Pd", "Pd", "Pd", "Pd", "Si", "Si", "H", "Pd", "H", "H", "H", "Pd", "H", "H", "H", "H", "H", "Pd", "H", "Pd", "H", "Pd", "Pd", "Pd", "Pd", "Pd", "Pd", "Pd", "Pd", "Pd", "H", "H", "H", "H", "H", "H", "H", "H", "H", "H", "H", "H", "H", "Pd", "Pd", "Pd", "Pd", "Pd", "Pd", "Pd", "Pd", "Pd", "Pd", "Pd", "Pd", "Pd", "H", "H", "H", "H", "H", "H", "H", "H", "H", "H", "H", "H", "H", "Pd", "Pd", "Pd", "Pd", "Pd", "Pd", "Pd", "Pd", "Pd", "Pd", "Pd", "Pd", "Pd", "H", "H", "H", "H", "H", "H", "H", "H", "H", "H", "H", "H", "H"], "cartesian_positions_angstrom": [[-7.744, -6.875, -15.956], [-5.619, -8.833, -15.811], [-4.54, -0.732, -15.673], [-4.954, -6.207, -15.309], [-1.757, -0.038, -15.804], [-2.122, -5.041, -15.916], [-4.565, -3.457, -15.555], [-2.66, -7.768, -15.299], [-11.007, -10.531, -15.446], [-8.328, -9.741, -15.268], [-8.187, -4.6, -16.097], [-7.924, -0.33, -15.323], [-2.826, -3.548, -15.24], [-8.08, -2.63, -15.175], [-9.121, -8.431, -14.469], [-2.941, -1.087, -14.886], [-2.602, -6.088, -14.562], [-7.075, -8.419, -14.898], [-5.491, -2.045, -14.872], [-7.817, -6.07, -14.356], [-7.28, -4.187, -14.598], [-1.873, -2.433, -14.247], [-4.255, -8.9, -13.947], [-9.469, -11.31, -13.751], [-7.03, -1.396, -14.128], [-4.95, -4.636, -13.59], [-6.585, -6.343, -13.047], [-9.812, -9.136, -12.832], [-0.909, -1.226, -13.26], [-9.27, -6.022, -13.177], [-6.586, -9.092, -13.098], [-3.936, -6.805, -12.64], [-4.33, -1.426, -12.908], [-5.474, -7.592, -12.298], [-4.443, -10.985, -12.838], [-10.22, -7.362, -12.093], [-8.591, -3.813, -12.4], [-3.315, -4.019, -12.033], [-6.883, -11.28, -12.09], [-6.22, -3.468, -11.95], [-8.08, -7.636, -11.675], [-10.024, -11.639, -11.334], [-1.79, -1.59, -11.55], [-7.478, -1.866, -10.435], [-5.709, -7.811, -10.523], [-10.247, -7.937, -10.337], [-7.849, -5.543, -10.608], [-7.955, -9.722, -10.57], [-4.086, -2.199, -10.522], [-3.976, -10.075, -10.488], [-3.918, -5.677, -10.277], [-1.864, -1.929, -9.139], [-6.044, -5.779, -9.078], [-9.73, -9.96, -9.056], [-9.623, -5.822, -9.048], [-6.068, -9.871, -9.141], [-5.77, -1.918, -8.845], [-1.924, -3.871, -7.679], [-1.94, -0.009, -7.68], [-9.81, -7.842, -7.65], [-5.898, -7.831, -7.709], [-5.865, -3.936, -7.563], [-5.834, 0.025, -7.487], [-7.833, -7.853, -6.273], [-7.846, -3.906, -6.228], [-3.941, -7.842, -6.28], [-3.875, -3.923, -6.244], [-3.848, 0.005, -6.203], [-0.016, 0.005, -6.226], [-7.841, -5.881, -4.852], [-7.841, -1.96, -4.852], [-3.921, -5.881, -4.852], [-3.921, -1.96, -4.852], [-7.841, -9.802, -4.852], [-3.921, -9.802, -4.852], [-5.881, -9.802, -3.465], [-5.881, -5.881, -3.465], [-9.802, -9.802, -3.465], [-1.96, -5.881, -3.465], [-1.96, -1.96, -3.465], [-5.881, -1.96, -3.465], [-5.881, -7.841, -2.079], [-5.881, -3.921, -2.079], [-9.802, -7.841, -2.079], [-1.96, -3.921, -2.079], [-5.881, -11.762, -2.079], [-9.802, -11.762, -2.079], [-3.921, -11.762, -0.693], [-3.921, -7.841, -0.693], [-7.841, -11.762, -0.693], [-7.841, -7.841, -0.693], [-7.841, -3.921, -0.693], [-3.921, -3.921, -0.693], [-3.921, -9.802, 0.693], [-3.921, -5.881, 0.693], [-7.841, -9.802, 0.693], [-7.841, -5.881, 0.693], [-7.841, -1.96, 0.693], [-3.921, -1.96, 0.693], [-5.881, -1.96, 2.079], [-9.802, -9.802, 2.079], [-1.96, -1.96, 2.079], [-5.881, -9.802, 2.079], [-5.881, -5.881, 2.079], [-1.96, -5.881, 2.079], [-9.802, -11.762, 3.465], [-9.802, -7.841, 3.465], [-5.881, -11.762, 3.465], [-5.881, -7.841, 3.465], [-5.881, -3.921, 3.465], [-1.96, -3.921, 3.465], [-3.921, -3.921, 4.852], [-7.841, -11.762, 4.852], [-7.841, -3.921, 4.852], [-3.921, -11.762, 4.852], [-3.921, -7.841, 4.852], [-7.841, -7.841, 4.852], [-3.919, -1.971, 6.244], [-7.876, -9.809, 6.226], [-7.823, -1.95, 6.275], [-3.894, -9.795, 6.247], [-3.905, -5.89, 6.242], [-7.874, -5.871, 6.248], [-5.9, -9.722, 7.538], [-9.794, -9.796, 7.672], [-5.881, -5.766, 7.617], [-5.851, -1.943, 7.676], [-1.962, -2.159, 7.656], [-9.821, -6.001, 7.716], [-6.219, -7.742, 8.88], [-9.62, -11.725, 9.047], [-9.679, -7.926, 9.155], [-2.054, -4.101, 9.137], [-5.84, -3.887, 9.103], [-7.915, -6.214, 9.836], [-2.129, -0.716, 9.54], [-5.94, -10.073, 9.84], [-7.919, -3.107, 10.248], [-11.669, -11.853, 10.417], [-3.946, -3.521, 10.603], [-6.879, -1.649, 10.419], [-4.065, -0.018, 10.866], [-8.085, -8.834, 11.048], [-4.07, -9.482, 11.082], [-5.456, -7.499, 11.228], [-4.284, -1.729, 11.284], [-3.993, -5.637, 11.476], [-2.672, -7.616, 11.506], [-9.372, -4.87, 11.902], [-6.319, -4.841, 11.915], [-7.75, -6.757, 12.152], [-2.098, -1.933, 11.897], [-6.03, -1.742, 11.993], [-5.601, -10.858, 12.454], [-10.285, -10.555, 12.404], [-7.915, -3.052, 12.723], [-7.976, -10.482, 12.939], [-3.189, -3.144, 13.121], [-6.724, -8.495, 13.578], [-2.941, -7.378, 13.32], [-5.595, -4.758, 13.622], [-1.894, -5.048, 13.824], [-3.738, -4.794, 13.7], [-5.304, -9.709, 13.808], [-10.956, -11.728, 13.779], [-2.118, -0.919, 13.473], [-5.113, -1.813, 13.555], [-10.639, -9.456, 13.788], [-9.204, -6.791, 13.99], [-5.498, -7.195, 14.044], [-0.454, -1.217, 14.13], [-7.655, -7.495, 14.841], [-6.078, -3.172, 14.346], [-3.176, -2.129, 14.525], [-6.579, -5.928, 14.727], [-5.526, -0.403, 14.644], [-4.014, -10.258, 14.845], [-4.004, -7.446, 14.836], [-8.801, -3.934, 14.873], [-9.183, -9.418, 14.782], [-6.814, -11.033, 14.979], [-6.533, -4.055, 15.893], [-4.028, -2.986, 15.865], [-0.687, -2.272, 15.805], [-6.016, -1.189, 16.314], [-6.618, -6.532, 16.49], [-3.881, -5.766, 15.601], [-9.1, -4.581, 16.665], [-6.977, -9.592, 16.436], [-4.306, -8.906, 16.142], [-10.185, -7.645, 15.79], [-3.172, -0.846, 15.96], [-5.14, -11.185, 15.996], [-9.607, -10.771, 15.994], [-5.163, -7.044, 17.452], [-2.331, -6.026, 16.62], [-7.56, -5.222, 17.535], [-4.748, -4.451, 16.526], [-5.398, -9.873, 17.278], [-10.64, -8.753, 17.254], [-7.784, -7.905, 16.584], [-1.565, -0.986, 16.828], [-6.828, 0.195, 17.262], [-8.219, -10.52, 17.411], [-2.122, -3.462, 17.879], [-7.067, -2.572, 16.906], [-4.347, -1.696, 17.103], [-5.899, -5.466, 18.475], [-3.361, -4.694, 17.691], [-7.814, -3.797, 18.787], [-5.541, -2.457, 18.272], [-5.706, -7.956, 18.899], [-3.504, -7.172, 18.296], [-8.684, -6.582, 17.622], [-5.928, -10.723, 18.822], [-3.554, -10.139, 18.232], [-8.796, -8.913, 17.988], [-2.714, -2.252, 19.022], [-7.922, -1.181, 17.87], [-4.472, -0.308, 18.384], [-4.036, -8.228, 19.902], [-9.05, -7.421, 19.209], [-6.363, -6.531, 19.989], [-3.587, -5.526, 19.29], [-4.314, -10.972, 19.818], [-9.577, -10.092, 19.862], [-6.751, -9.337, 19.703], [-0.427, -2.031, 19.58], [-5.606, -1.085, 19.622], [-2.874, -0.473, 19.339], [-8.684, -4.719, 20.236], [-5.964, -3.822, 19.36], [-3.08, -2.854, 20.763], [-4.316, -6.614, 20.875], [-1.989, -6.042, 20.098], [-7.043, -5.141, 20.936], [-4.42, -4.035, 20.189], [-5.19, -9.592, 20.682], [-10.139, -8.436, 20.358], [-7.574, -7.786, 20.382], [-1.351, -0.641, 20.261], [-6.47, 0.862, 21.226], [-7.978, -10.268, 20.773], [-1.199, -3.06, 20.798], [-6.822, -1.86, 20.678], [-4.107, -1.135, 20.657]]}}, {"contact_face": "(110)", "contact_strains_percent": [6.9, 0.8], "area_angstrom2": 76.9, "formula": "H44Ge40Pd57Si45", "electron_barrier_eV": 0.68, "hole_barrier_eV": 0.35, "interface_energy_J_per_m2": -0.78, "depth_of_the_deepest_atom_whose_bonding_differs_from_the_bulks_angstrom": 4.2, "k_mesh": [4, 4, 1], "largest_force_eV_per_angstrom": 0.07, "relaxation_settled": true, "thickest_mixed_layer_angstrom": 3.8, "contact_atoms": 101, "contact_atoms_over_3.6_angstrom_from_the_semiconductors": 42, "structure_from_the_learned_potential": {"lattice_angstrom": [[3.921, 7.841, 0.0], [-7.841, 3.921, 0.0], [-0.521, -2.24, 36.034]], "species": ["H", "H", "H", "H", "Pd", "Pd", "H", "Pd", "Pd", "H", "Pd", "H", "Pd", "H", "H", "H", "Pd", "Pd", "Pd", "Pd", "Pd", "Pd", "Si", "Si", "H", "H", "Pd", "Pd", "Si", "Si", "Si", "Pd", "Pd", "Pd", "Pd", "H", "Pd", "Ge", "Ge", "Ge", "Ge", "Ge", "Si", "Si", "Si", "Si", "Si", "Ge", "Ge", "Ge", "Ge", "Ge", "Si", "Si", "Si", "Si", "Si", "Ge", "Ge", "Ge", "Ge", "Ge", "Si", "Si", "Si", "Si", "Si", "Ge", "Ge", "Ge", "Ge", "Ge", "Si", "Si", "Si", "Si", "Si", "Ge", "Ge", "Ge", "Ge", "Ge", "Si", "Si", "Si", "Si", "Si", "Ge", "Ge", "Ge", "Ge", "Ge", "Si", "Si", "Si", "Si", "Si", "Ge", "Ge", "Ge", "Ge", "Ge", "Si", "Si", "Si", "Si", "Si", "Pd", "Ge", "Ge", "Ge", "Pd", "Ge", "Ge", "Pd", "Si", "Pd", "Pd", "Pd", "Si", "Pd", "Pd", "Pd", "Si", "H", "Si", "Si", "Pd", "Pd", "H", "Pd", "Pd", "H", "Pd", "H", "H", "H", "Pd", "Pd", "Pd", "H", "Pd", "Pd", "Pd", "H", "H", "H", "H", "H", "H", "Pd", "H", "Pd", "H", "Pd", "H", "Pd", "H", "Pd", "H", "Pd", "H", "Pd", "H", "Pd", "H", "Pd", "H", "Pd", "H", "Pd", "H", "Pd", "H", "Pd", "H", "Pd", "H", "Pd", "H", "Pd", "H", "Pd", "H", "Pd", "H"], "cartesian_positions_angstrom": [[1.936, 8.214, -16.352], [-2.227, 6.312, -16.131], [-4.735, 7.416, -15.938], [-4.489, 1.764, -16.21], [-1.292, 7.869, -15.926], [1.355, 6.583, -15.897], [-2.892, 10.491, -15.755], [-3.36, 3.808, -15.981], [-4.012, 9.06, -15.716], [-0.487, 4.598, -15.563], [-0.671, 2.951, -14.825], [0.302, 0.854, -15.885], [-5.863, 5.149, -15.497], [-2.404, 2.96, -14.773], [-4.124, 4.829, -14.745], [1.098, 2.505, -14.66], [-3.444, 6.482, -14.425], [-1.638, 10.228, -14.401], [-2.992, 1.269, -14.277], [-0.566, 5.734, -14.071], [1.783, 4.062, -13.856], [3.575, 7.725, -14.404], [-1.692, 7.913, -13.562], [1.76, 6.433, -13.534], [-1.191, 1.398, -13.935], [-3.996, 2.495, -13.457], [-3.741, 8.981, -12.818], [0.943, 1.755, -12.615], [-4.664, 6.458, -12.454], [-0.085, 4.174, -12.307], [-6.652, 3.286, -12.512], [0.137, 7.603, -12.104], [-4.427, 3.852, -12.186], [-2.249, 5.799, -11.799], [-1.78, 2.6, -11.857], [-2.728, 4.088, -11.524], [2.976, 7.422, -11.584], [-0.067, 9.592, -10.62], [0.148, 5.788, -10.462], [0.017, 1.561, -10.304], [-3.852, 9.329, -10.291], [-4.012, 6.771, -10.17], [-2.046, 1.964, -9.135], [-1.919, 5.939, -9.149], [2.023, 5.866, -8.99], [-1.876, 9.777, -9.035], [-5.903, 5.939, -8.946], [-2.004, 3.945, -7.737], [1.966, 7.871, -7.66], [-1.883, 7.834, -7.626], [-5.849, 3.914, -7.646], [1.892, 3.942, -7.53], [0.039, 7.838, -6.227], [-3.904, 3.923, -6.257], [-3.898, 7.836, -6.253], [0.006, 0.005, -6.266], [-0.088, 3.931, -6.237], [-3.921, 1.96, -4.852], [-3.921, 5.881, -4.852], [-3.921, 9.802, -4.852], [0.0, 1.96, -4.852], [0.0, 5.881, -4.852], [1.96, 5.881, -3.465], [-1.96, 1.96, -3.465], [-1.96, 5.881, -3.465], [-1.96, 9.802, -3.465], [-5.881, 5.881, -3.465], [1.96, 7.841, -2.079], [-1.96, 3.921, -2.079], [-1.96, 7.841, -2.079], [-5.881, 3.921, -2.079], [1.96, 3.921, -2.079], [-3.921, 7.841, -0.693], [0.0, 0.0, -0.693], [0.0, 3.921, -0.693], [0.0, 7.841, -0.693], [-3.921, 3.921, -0.693], [-3.921, 9.802, 0.693], [0.0, 1.96, 0.693], [0.0, 5.881, 0.693], [-3.921, 1.96, 0.693], [-3.921, 5.881, 0.693], [-1.96, 5.881, 2.079], [-1.96, 9.802, 2.079], [-5.881, 5.881, 2.079], [1.96, 5.881, 2.079], [-1.96, 1.96, 2.079], [-1.96, 7.841, 3.465], [-5.881, 3.921, 3.465], [1.96, 3.921, 3.465], [1.96, 7.841, 3.465], [-1.96, 3.921, 3.465], [0.0, 3.921, 4.852], [0.0, 7.841, 4.852], [-3.921, 3.921, 4.852], [-3.921, 7.841, 4.852], [0.0, 0.0, 4.852], [-0.009, 5.865, 6.225], [-3.94, 1.963, 6.183], [-3.872, 5.878, 6.263], [-3.902, 9.818, 6.246], [0.002, 1.964, 6.263], [-1.913, 5.842, 7.667], [1.938, 5.928, 7.612], [-1.907, 9.733, 7.642], [-2.052, 2.048, 7.635], [-5.436, 5.926, 8.112], [0.231, 1.31, 8.69], [1.567, 7.916, 8.945], [-1.876, 7.781, 9.053], [-2.309, 3.957, 9.096], [-4.034, 10.388, 9.221], [-5.663, 8.055, 9.192], [-5.596, 3.578, 9.343], [-4.104, 5.316, 10.14], [0.232, 2.505, 10.681], [-3.68, 8.038, 10.703], [-0.1, 7.703, 10.723], [-1.336, 0.763, 11.2], [3.038, 6.224, 11.41], [-1.677, 3.657, 11.455], [-2.103, 10.253, 11.499], [1.231, 4.464, 11.482], [-3.527, 1.921, 11.859], [-6.058, 4.115, 12.183], [-0.663, 5.698, 12.32], [-3.53, 6.426, 12.42], [-6.924, 5.612, 12.793], [-4.273, 4.157, 12.695], [-0.711, 0.892, 12.935], [-1.606, 7.817, 13.018], [1.311, 6.802, 13.012], [-2.466, 9.573, 13.273], [-4.19, 8.997, 13.346], [-6.05, 7.298, 13.318], [0.988, 8.027, 14.441], [-4.358, 10.631, 14.364], [0.285, 9.653, 14.2], [-2.165, 5.274, 14.141], [0.462, 4.222, 14.216], [-4.652, 3.281, 14.344], [-4.813, 6.58, 14.426], [-2.51, 10.992, 14.446], [2.816, 8.392, 14.653], [-2.472, 3.513, 14.416], [1.294, 5.798, 14.83], [-1.584, 7.2, 14.758], [-5.755, 4.981, 14.902], [-0.245, 2.579, 14.905], [-4.193, 8.259, 15.155], [-5.129, 9.702, 15.937], [-3.613, 5.909, 16.255], [-6.928, 5.673, 16.096], [-1.617, 10.034, 16.195], [0.001, 6.884, 15.577], [-6.102, 7.277, 16.387], [-1.685, 3.064, 15.913], [-3.931, 11.923, 16.245], [-2.509, 8.349, 15.865], [-0.832, 4.758, 16.113], [-4.311, 4.282, 15.949], [1.507, 9.254, 16.363], [0.538, 4.38, 17.273], [-5.728, 4.667, 17.821], [2.565, 8.366, 17.588], [-3.501, 9.131, 17.457], [-2.082, 5.621, 17.224], [-0.365, 2.184, 17.947], [-0.117, 9.51, 17.137], [1.809, 6.496, 17.392], [-4.666, 6.945, 17.427], [-3.342, 3.464, 17.321], [-2.714, 10.885, 17.43], [-0.931, 7.917, 16.783], [-1.559, 3.037, 18.949], [-3.771, 11.833, 18.608], [0.297, 6.913, 18.599], [-5.725, 7.413, 19.038], [-4.27, 4.182, 18.782], [1.076, 8.564, 18.77], [-2.358, 8.244, 18.774], [-0.644, 5.215, 18.427], [-6.84, 5.52, 19.05], [-1.223, 10.222, 19.03], [-4.898, 9.584, 18.757], [-3.114, 6.652, 18.35]]}, "structure_relaxed_in_r2scan": {"lattice_angstrom": [[3.921, 7.841, 0.0], [-7.841, 3.921, 0.0], [-0.299, -2.372, 35.968]], "species": ["H", "H", "H", "H", "Pd", "Pd", "H", "Pd", "Pd", "H", "Pd", "H", "Pd", "H", "H", "H", "Pd", "Pd", "Pd", "Pd", "Pd", "Pd", "Si", "Si", "H", "H", "Pd", "Pd", "Si", "Si", "Si", "Pd", "Pd", "Pd", "Pd", "H", "Pd", "Ge", "Ge", "Ge", "Ge", "Ge", "Si", "Si", "Si", "Si", "Si", "Ge", "Ge", "Ge", "Ge", "Ge", "Si", "Si", "Si", "Si", "Si", "Ge", "Ge", "Ge", "Ge", "Ge", "Si", "Si", "Si", "Si", "Si", "Ge", "Ge", "Ge", "Ge", "Ge", "Si", "Si", "Si", "Si", "Si", "Ge", "Ge", "Ge", "Ge", "Ge", "Si", "Si", "Si", "Si", "Si", "Ge", "Ge", "Ge", "Ge", "Ge", "Si", "Si", "Si", "Si", "Si", "Ge", "Ge", "Ge", "Ge", "Ge", "Si", "Si", "Si", "Si", "Si", "Pd", "Ge", "Ge", "Ge", "Pd", "Ge", "Ge", "Pd", "Si", "Pd", "Pd", "Pd", "Si", "Pd", "Pd", "Pd", "Si", "H", "Si", "Si", "Pd", "Pd", "H", "Pd", "Pd", "H", "Pd", "H", "H", "H", "Pd", "Pd", "Pd", "H", "Pd", "Pd", "Pd", "H", "H", "H", "H", "H", "H", "Pd", "H", "Pd", "H", "Pd", "H", "Pd", "H", "Pd", "H", "Pd", "H", "Pd", "H", "Pd", "H", "Pd", "H", "Pd", "H", "Pd", "H", "Pd", "H", "Pd", "H", "Pd", "H", "Pd", "H", "Pd", "H", "Pd", "H", "Pd", "H"], "cartesian_positions_angstrom": [[1.669, 8.225, -16.257], [-2.328, 6.387, -16.253], [-4.793, 7.432, -16.03], [-4.737, 1.787, -16.281], [-1.247, 7.795, -15.867], [1.381, 6.485, -15.897], [-3.009, 10.424, -15.494], [-3.334, 3.857, -15.858], [-3.969, 8.945, -15.694], [-0.876, 4.521, -15.416], [-0.681, 2.936, -14.572], [0.459, 0.782, -15.802], [-5.802, 5.197, -15.206], [-2.343, 2.661, -15.035], [-3.846, 4.739, -14.436], [1.094, 2.809, -15.176], [-3.316, 6.441, -14.341], [-1.554, 10.175, -14.393], [-2.927, 1.119, -14.307], [-0.52, 5.706, -13.997], [1.807, 4.017, -13.861], [3.636, 7.66, -14.423], [-1.616, 7.911, -13.502], [1.813, 6.37, -13.508], [-1.124, 1.326, -13.925], [-3.888, 2.408, -13.55], [-3.708, 8.947, -12.792], [0.992, 1.712, -12.536], [-4.648, 6.506, -12.436], [-0.073, 4.033, -12.274], [-6.575, 3.262, -12.514], [0.204, 7.567, -12.05], [-4.33, 3.939, -12.392], [-2.168, 5.735, -11.681], [-1.852, 2.47, -11.787], [-2.677, 4.028, -11.57], [3.072, 7.425, -11.562], [-0.11, 9.579, -10.617], [0.168, 5.651, -10.467], [0.007, 1.598, -10.249], [-3.864, 9.319, -10.247], [-4.006, 6.76, -10.152], [-2.073, 1.98, -9.102], [-1.899, 5.921, -9.133], [2.009, 5.86, -8.959], [-1.887, 9.793, -9.018], [-5.898, 5.96, -8.918], [-2.006, 3.951, -7.712], [1.949, 7.871, -7.653], [-1.872, 7.83, -7.634], [-5.852, 3.925, -7.638], [1.893, 3.949, -7.502], [0.034, 7.837, -6.217], [-3.908, 3.924, -6.244], [-3.889, 7.838, -6.252], [0.003, 0.006, -6.266], [-0.088, 3.932, -6.223], [-3.921, 1.96, -4.852], [-3.921, 5.881, -4.852], [-3.921, 9.802, -4.852], [0.0, 1.96, -4.852], [0.0, 5.881, -4.852], [1.96, 5.881, -3.465], [-1.96, 1.96, -3.465], [-1.96, 5.881, -3.465], [-1.96, 9.802, -3.465], [-5.881, 5.881, -3.465], [1.96, 7.841, -2.079], [-1.96, 3.921, -2.079], [-1.96, 7.841, -2.079], [-5.881, 3.921, -2.079], [1.96, 3.921, -2.079], [-3.921, 7.841, -0.693], [0.0, 0.0, -0.693], [0.0, 3.921, -0.693], [0.0, 7.841, -0.693], [-3.921, 3.921, -0.693], [-3.921, 9.802, 0.693], [0.0, 1.96, 0.693], [0.0, 5.881, 0.693], [-3.921, 1.96, 0.693], [-3.921, 5.881, 0.693], [-1.96, 5.881, 2.079], [-1.96, 9.802, 2.079], [-5.881, 5.881, 2.079], [1.96, 5.881, 2.079], [-1.96, 1.96, 2.079], [-1.96, 7.841, 3.465], [-5.881, 3.921, 3.465], [1.96, 3.921, 3.465], [1.96, 7.841, 3.465], [-1.96, 3.921, 3.465], [0.0, 3.921, 4.852], [0.0, 7.841, 4.852], [-3.921, 3.921, 4.852], [-3.921, 7.841, 4.852], [0.0, 0.0, 4.852], [0.002, 5.865, 6.252], [-3.966, 1.959, 6.162], [-3.885, 5.873, 6.256], [-3.919, 9.809, 6.26], [-0.06, 1.968, 6.217], [-1.93, 5.836, 7.675], [1.958, 5.868, 7.678], [-1.915, 9.708, 7.644], [-2.096, 2.055, 7.63], [-5.516, 5.839, 8.039], [0.107, 1.429, 8.63], [1.538, 7.905, 8.937], [-1.878, 7.777, 9.058], [-2.386, 3.946, 9.114], [-3.98, 10.507, 9.245], [-5.686, 7.92, 9.211], [-5.495, 3.604, 9.292], [-4.115, 5.417, 10.172], [0.169, 2.635, 10.629], [-3.69, 8.124, 10.694], [-0.094, 7.702, 10.72], [-1.351, 0.85, 11.205], [2.978, 6.308, 11.376], [-1.711, 3.756, 11.471], [-2.027, 10.274, 11.43], [1.189, 4.572, 11.49], [-3.53, 1.95, 11.82], [-6.01, 4.04, 12.296], [-0.693, 5.747, 12.395], [-3.62, 6.488, 12.423], [-6.814, 5.658, 12.634], [-4.238, 4.192, 12.699], [-0.579, 0.995, 12.863], [-1.671, 7.867, 12.973], [1.288, 6.908, 13.035], [-2.522, 9.661, 13.224], [-4.205, 9.102, 13.316], [-6.203, 7.307, 13.312], [1.021, 8.045, 14.494], [-4.333, 10.71, 14.487], [0.249, 9.629, 14.146], [-2.243, 5.403, 14.195], [0.34, 4.229, 14.188], [-4.588, 3.331, 14.326], [-4.886, 6.672, 14.426], [-2.451, 11.046, 14.38], [2.916, 8.523, 14.568], [-2.38, 3.702, 14.436], [1.191, 5.749, 14.798], [-1.589, 7.28, 14.718], [-5.804, 5.136, 15.031], [-0.351, 2.48, 15.061], [-4.218, 8.34, 15.076], [-5.194, 9.734, 15.873], [-3.654, 5.96, 16.329], [-6.956, 5.761, 16.285], [-1.673, 10.038, 16.117], [-0.005, 6.936, 15.591], [-6.113, 7.374, 16.426], [-1.79, 3.134, 15.966], [-4.002, 12.113, 16.184], [-2.54, 8.358, 15.802], [-0.992, 4.794, 16.217], [-4.384, 4.384, 15.975], [1.47, 9.329, 16.311], [0.464, 4.432, 17.294], [-5.701, 4.499, 17.783], [2.493, 8.354, 17.432], [-3.535, 9.214, 17.566], [-2.138, 5.744, 17.254], [0.06, 2.482, 18.0], [-0.171, 9.502, 17.094], [1.828, 6.536, 17.363], [-4.674, 7.118, 17.458], [-3.39, 3.402, 17.19], [-2.751, 10.866, 17.304], [-1.022, 7.928, 16.75], [-1.412, 2.849, 18.982], [-4.022, 11.566, 18.491], [0.304, 6.937, 18.593], [-5.37, 7.47, 19.132], [-4.183, 4.058, 18.768], [0.978, 8.644, 18.505], [-2.311, 8.339, 18.804], [-0.633, 5.382, 18.33], [-6.857, 5.235, 19.136], [-1.302, 9.822, 19.356], [-4.89, 9.773, 18.766], [-3.222, 6.753, 18.443]]}}, {"contact_face": "(111)", "contact_strains_percent": [6.3, -0.7], "area_angstrom2": 92.2, "formula": "H59Ge48Pd74Si53", "electron_barrier_eV": 0.74, "hole_barrier_eV": 0.3, "interface_energy_J_per_m2": -0.94, "rough_electron_barriers_at_the_semiconductors_upper_and_lower_faces_from_the_field_in_its_middle_eV": [0.79, 0.68], "depth_of_the_deepest_atom_whose_bonding_differs_from_the_bulks_angstrom": 4.2, "k_mesh": [4, 4, 1], "largest_force_eV_per_angstrom": 0.081, "relaxation_settled": true, "thickest_mixed_layer_angstrom": 3.7, "contact_atoms": 133, "contact_atoms_over_3.6_angstrom_from_the_semiconductors": 60, "structure_from_the_learned_potential": {"lattice_angstrom": [[3.921, 7.841, 0.0], [-7.841, 7.841, 0.0], [-1.068, -3.388, 36.871]], "species": ["Pd", "Pd", "Pd", "Pd", "Pd", "Pd", "Pd", "Pd", "Pd", "Pd", "H", "H", "Pd", "H", "H", "H", "H", "H", "H", "H", "Pd", "H", "Si", "Si", "Si", "Pd", "Pd", "Pd", "Pd", "Si", "Pd", "Pd", "Pd", "Pd", "Pd", "H", "Si", "Si", "Pd", "Ge", "Ge", "Pd", "Ge", "Ge", "Ge", "Ge", "Pd", "Si", "Si", "Si", "Si", "Si", "Si", "Ge", "Ge", "Ge", "Ge", "Ge", "Ge", "Si", "Si", "Si", "Si", "Si", "Si", "Ge", "Ge", "Ge", "Ge", "Ge", "Ge", "Si", "Si", "Si", "Si", "Si", "Si", "Ge", "Ge", "Ge", "Ge", "Ge", "Ge", "Si", "Si", "Si", "Si", "Si", "Si", "Ge", "Ge", "Ge", "Ge", "Ge", "Ge", "Si", "Si", "Si", "Si", "Si", "Si", "Ge", "Ge", "Ge", "Ge", "Ge", "Ge", "Si", "Si", "Si", "Si", "Si", "Si", "Ge", "Ge", "Ge", "Ge", "Ge", "Ge", "Si", "Si", "Si", "Si", "Si", "Si", "Pd", "Ge", "Ge", "Ge", "Ge", "Ge", "Ge", "Pd", "Pd", "Pd", "H", "Pd", "Si", "Si", "Pd", "Pd", "Pd", "Pd", "Pd", "Pd", "Pd", "Pd", "Pd", "H", "H", "Si", "Si", "Si", "H", "H", "H", "Pd", "H", "H", "H", "H", "H", "H", "Pd", "Pd", "Pd", "Pd", "Pd", "Pd", "Pd", "Pd", "Pd", "Pd", "Pd", "H", "H", "H", "H", "H", "H", "H", "H", "H", "H", "H", "H", "Pd", "Pd", "Pd", "Pd", "Pd", "Pd", "Pd", "Pd", "Pd", "Pd", "Pd", "Pd", "H", "H", "H", "H", "H", "H", "H", "H", "H", "H", "H", "H", "Pd", "Pd", "Pd", "Pd", "Pd", "Pd", "Pd", "Pd", "Pd", "Pd", "Pd", "Pd", "H", "H", "H", "H", "H", "H", "H", "H", "H", "H", "H", "H"], "cartesian_positions_angstrom": [[-3.299, 14.743, -15.584], [-6.119, 9.464, -15.657], [-3.053, 9.538, -15.528], [-4.791, 12.075, -15.682], [-1.823, 12.21, -15.56], [-2.931, 4.512, -15.563], [0.441, 9.594, -15.408], [1.427, 6.705, -15.414], [-4.36, 6.951, -15.381], [-0.318, 3.56, -15.438], [1.867, 8.64, -15.181], [-1.178, 5.128, -15.732], [-1.45, 6.937, -15.026], [-4.565, 10.382, -15.037], [-3.318, 13.026, -14.91], [0.023, 7.851, -15.248], [-2.939, 7.894, -14.873], [3.072, 7.168, -14.65], [-4.407, 5.275, -14.628], [-2.313, 10.856, -14.581], [-0.82, 1.164, -14.016], [-0.565, 9.741, -13.912], [-5.831, 7.952, -13.865], [1.313, 4.601, -14.125], [-2.147, 3.215, -13.728], [-4.636, 13.612, -13.308], [-5.094, 10.474, -13.223], [-1.978, 10.287, -12.924], [-5.638, 5.53, -12.859], [-1.584, 7.786, -12.794], [0.393, 6.372, -12.659], [0.569, 9.178, -12.559], [-2.548, 5.424, -12.779], [-0.076, 3.567, -12.501], [-3.915, 7.928, -12.15], [-6.458, 10.337, -12.175], [2.588, 7.738, -12.075], [-0.17, 11.639, -11.944], [-6.851, 8.535, -11.835], [-3.59, 11.946, -11.746], [-3.931, 9.748, -10.515], [-3.953, 14.038, -10.6], [-3.945, 6.014, -10.547], [0.035, 5.239, -10.436], [-0.057, 2.422, -10.241], [-0.006, 9.998, -10.219], [1.217, 7.703, -10.2], [-1.951, 5.804, -9.128], [-2.096, 13.76, -9.178], [2.139, 5.735, -9.099], [-5.872, 9.831, -9.052], [-2.027, 9.784, -9.017], [-1.96, 1.983, -8.887], [-1.95, 7.782, -7.685], [-1.975, 11.81, -7.697], [-5.866, 7.83, -7.697], [-5.821, 11.731, -7.582], [1.946, 7.751, -7.609], [-1.997, 3.98, -7.555], [0.028, -0.007, -6.274], [0.014, 3.932, -6.24], [-0.018, 7.831, -6.248], [-3.972, 3.932, -6.235], [-3.916, 7.828, -6.273], [-3.874, 11.77, -6.224], [0.0, 1.96, -4.852], [0.0, 5.881, -4.852], [-0.0, 9.802, -4.852], [-3.921, 5.881, -4.852], [-3.921, 9.802, -4.852], [-3.921, 13.722, -4.852], [-1.96, 13.722, -3.465], [-5.881, 9.802, -3.465], [1.96, 5.881, -3.465], [1.96, 9.802, -3.465], [-1.96, 5.881, -3.465], [-1.96, 9.802, -3.465], [-5.881, 7.841, -2.079], [1.96, 3.921, -2.079], [1.96, 7.841, -2.079], [-1.96, 3.921, -2.079], [-1.96, 7.841, -2.079], [-1.96, 11.762, -2.079], [-3.921, 3.921, -0.693], [-3.921, 7.841, -0.693], [-3.921, 11.762, -0.693], [0.0, 0.0, -0.693], [-0.0, 3.921, -0.693], [0.0, 7.841, -0.693], [-3.921, 5.881, 0.693], [-3.921, 9.802, 0.693], [-3.921, 13.722, 0.693], [0.0, 1.96, 0.693], [0.0, 5.881, 0.693], [0.0, 9.802, 0.693], [1.96, 9.802, 2.079], [-1.96, 5.881, 2.079], [-1.96, 9.802, 2.079], [-5.881, 5.881, 2.079], [-5.881, 9.802, 2.079], [1.96, 5.881, 2.079], [-1.96, 3.921, 3.465], [-1.96, 7.841, 3.465], [-1.96, 11.762, 3.465], [-5.881, 7.841, 3.465], [1.96, 3.921, 3.465], [1.96, 7.841, 3.465], [0.0, 0.0, 4.852], [-0.0, 3.921, 4.852], [0.0, 7.841, 4.852], [-3.921, 3.921, 4.852], [-3.921, 7.841, 4.852], [-3.921, 11.762, 4.852], [0.007, 1.973, 6.315], [-0.022, 5.901, 6.257], [-0.022, 9.788, 6.25], [-3.841, 5.867, 6.214], [-3.946, 9.805, 6.23], [-3.894, 13.713, 6.2], [-2.021, 9.681, 7.654], [-5.827, 5.878, 7.548], [1.919, 9.827, 7.731], [1.989, 5.884, 7.635], [-5.826, 9.795, 7.73], [-1.965, 5.96, 7.737], [-2.822, 7.789, 8.993], [-1.632, 11.717, 8.867], [-1.544, 4.012, 9.14], [2.147, 4.005, 9.136], [2.206, 7.807, 9.075], [-5.753, 7.752, 9.077], [-0.514, 8.192, 9.599], [-3.417, 13.551, 9.552], [0.298, 5.87, 9.775], [0.422, 10.463, 9.819], [-0.039, 1.836, 9.916], [-4.787, 9.749, 10.33], [-3.514, 6.213, 10.661], [-3.578, 11.659, 10.919], [0.354, 3.283, 10.788], [-0.014, 0.383, 10.773], [-2.057, 9.774, 11.026], [-1.224, 12.378, 11.287], [-2.276, 4.385, 11.57], [2.438, 5.289, 11.477], [1.2, 8.146, 11.531], [-1.484, 7.08, 11.644], [-5.364, 7.346, 11.603], [0.267, 1.848, 11.946], [3.206, 6.876, 11.961], [0.054, 10.359, 12.205], [0.037, 5.194, 12.28], [-3.43, 8.45, 12.357], [-1.987, 12.861, 12.977], [0.326, 8.166, 13.168], [-2.758, 4.971, 13.388], [-3.384, 11.672, 13.286], [-4.733, 12.944, 13.399], [-6.18, 8.102, 13.224], [-4.945, 10.731, 13.394], [2.633, 8.654, 13.255], [0.106, 3.112, 14.366], [-4.463, 5.937, 14.6], [0.342, 1.461, 13.615], [-1.656, 9.296, 13.817], [2.91, 6.852, 13.754], [-0.359, 11.882, 13.999], [1.589, 4.108, 13.867], [-1.285, 4.211, 14.134], [-2.955, 6.732, 14.04], [1.288, 9.489, 14.035], [-0.003, 6.753, 14.07], [-6.086, 6.433, 14.072], [-4.745, 9.153, 14.126], [-0.428, 4.774, 15.833], [1.634, 1.956, 15.568], [-4.885, 7.505, 16.016], [-3.099, 4.747, 16.066], [-1.717, 2.117, 15.785], [3.796, 7.258, 15.449], [-2.272, 12.747, 15.58], [-0.551, 10.487, 15.336], [0.966, 7.38, 15.706], [2.594, 4.776, 15.615], [-3.624, 9.935, 15.566], [-1.505, 7.658, 14.993], [0.846, 10.921, 16.542], [2.462, 8.253, 16.362], [-3.767, 13.484, 16.315], [-2.143, 10.994, 16.184], [-0.464, 8.355, 16.379], [1.183, 5.616, 16.423], [-5.046, 10.916, 16.373], [-3.349, 8.329, 16.491], [-1.732, 5.784, 16.559], [-0.115, 2.997, 16.383], [-6.42, 8.263, 16.383], [-4.631, 5.708, 16.448], [-2.182, 3.586, 18.202], [-0.097, 1.308, 17.266], [-6.711, 6.261, 18.078], [-1.143, 11.57, 18.004], [0.293, 8.803, 18.065], [2.2, 6.302, 17.897], [-3.605, 11.812, 17.238], [-1.904, 9.21, 17.161], [-0.817, 6.319, 18.142], [1.287, 3.928, 17.258], [-5.441, 8.894, 18.032], [-3.147, 6.686, 17.342], [-1.11, 9.821, 18.771], [0.649, 7.151, 18.873], [2.263, 4.598, 18.872], [-4.056, 9.768, 18.858], [-2.289, 7.149, 19.057], [-0.743, 4.57, 19.016], [0.897, 1.948, 18.822], [-5.28, 7.146, 18.861], [-3.646, 4.485, 19.052], [-2.062, 1.99, 19.18], [3.588, 7.169, 18.778], [-2.612, 12.341, 18.768], [0.19, 10.59, 19.765], [2.18, 7.986, 19.547], [-4.459, 12.96, 20.269], [-2.601, 10.653, 19.556], [-1.407, 7.855, 20.559], [0.789, 5.432, 19.495], [-5.487, 10.742, 19.518], [-3.784, 8.087, 19.656], [-2.284, 5.473, 19.701], [-0.439, 2.836, 19.688], [-6.868, 8.072, 19.727], [-5.026, 5.516, 19.728]]}, "structure_relaxed_in_r2scan": {"lattice_angstrom": [[3.921, 7.841, 0.0], [-7.841, 7.841, 0.0], [-2.196, -4.152, 36.915]], "species": ["Pd", "Pd", "Pd", "Pd", "Pd", "Pd", "Pd", "Pd", "Pd", "Pd", "H", "H", "Pd", "H", "H", "H", "H", "H", "H", "H", "Pd", "H", "Si", "Si", "Si", "Pd", "Pd", "Pd", "Pd", "Si", "Pd", "Pd", "Pd", "Pd", "Pd", "H", "Si", "Si", "Pd", "Ge", "Ge", "Pd", "Ge", "Ge", "Ge", "Ge", "Pd", "Si", "Si", "Si", "Si", "Si", "Si", "Ge", "Ge", "Ge", "Ge", "Ge", "Ge", "Si", "Si", "Si", "Si", "Si", "Si", "Ge", "Ge", "Ge", "Ge", "Ge", "Ge", "Si", "Si", "Si", "Si", "Si", "Si", "Ge", "Ge", "Ge", "Ge", "Ge", "Ge", "Si", "Si", "Si", "Si", "Si", "Si", "Ge", "Ge", "Ge", "Ge", "Ge", "Ge", "Si", "Si", "Si", "Si", "Si", "Si", "Ge", "Ge", "Ge", "Ge", "Ge", "Ge", "Si", "Si", "Si", "Si", "Si", "Si", "Ge", "Ge", "Ge", "Ge", "Ge", "Ge", "Si", "Si", "Si", "Si", "Si", "Si", "Pd", "Ge", "Ge", "Ge", "Ge", "Ge", "Ge", "Pd", "Pd", "Pd", "H", "Pd", "Si", "Si", "Pd", "Pd", "Pd", "Pd", "Pd", "Pd", "Pd", "Pd", "Pd", "H", "H", "Si", "Si", "Si", "H", "H", "H", "Pd", "H", "H", "H", "H", "H", "H", "Pd", "Pd", "Pd", "Pd", "Pd", "Pd", "Pd", "Pd", "Pd", "Pd", "Pd", "H", "H", "H", "H", "H", "H", "H", "H", "H", "H", "H", "H", "Pd", "Pd", "Pd", "Pd", "Pd", "Pd", "Pd", "Pd", "Pd", "Pd", "Pd", "Pd", "H", "H", "H", "H", "H", "H", "H", "H", "H", "H", "H", "H", "Pd", "Pd", "Pd", "Pd", "Pd", "Pd", "Pd", "Pd", "Pd", "Pd", "Pd", "Pd", "H", "H", "H", "H", "H", "H", "H", "H", "H", "H", "H", "H"], "cartesian_positions_angstrom": [[-3.337, 14.721, -15.638], [-6.196, 9.45, -15.596], [-3.237, 9.523, -15.53], [-4.856, 12.102, -15.543], [-1.843, 12.162, -15.454], [-2.873, 4.386, -15.647], [0.185, 9.467, -15.474], [1.378, 6.692, -15.343], [-4.422, 6.884, -15.447], [-0.141, 3.796, -15.352], [1.686, 8.582, -15.289], [-1.275, 5.161, -15.504], [-1.56, 6.907, -15.136], [-4.724, 10.382, -15.073], [-3.354, 13.036, -15.066], [-0.076, 7.727, -15.398], [-2.991, 7.88, -14.984], [3.042, 7.16, -14.726], [-4.291, 5.215, -14.888], [-2.511, 10.805, -14.61], [-0.997, 1.201, -14.111], [-0.677, 9.784, -13.914], [-5.822, 7.857, -13.866], [1.416, 4.664, -13.854], [-2.141, 3.251, -13.749], [-4.548, 13.838, -13.24], [-5.114, 10.383, -13.168], [-2.089, 10.289, -12.938], [-5.644, 5.554, -12.717], [-1.631, 7.782, -12.873], [0.369, 6.427, -12.566], [0.457, 9.194, -12.607], [-2.576, 5.448, -12.795], [-0.136, 3.596, -12.418], [-3.914, 7.945, -12.168], [-6.547, 10.212, -12.219], [2.452, 7.847, -12.04], [-0.192, 11.621, -12.046], [-7.012, 8.484, -11.941], [-3.634, 12.01, -11.745], [-3.927, 9.79, -10.52], [-3.972, 14.091, -10.53], [-3.948, 6.016, -10.551], [0.01, 5.185, -10.391], [-0.011, 2.354, -10.199], [0.022, 10.11, -10.22], [1.13, 7.723, -10.137], [-1.972, 5.784, -9.102], [-2.086, 13.748, -9.146], [2.108, 5.724, -9.075], [-5.834, 9.835, -9.007], [-2.01, 9.805, -9.035], [-1.944, 1.998, -8.888], [-1.94, 7.791, -7.701], [-1.967, 11.806, -7.678], [-5.855, 7.82, -7.681], [-5.826, 11.741, -7.554], [1.947, 7.752, -7.6], [-2.001, 3.965, -7.53], [0.037, -0.005, -6.263], [0.009, 3.929, -6.225], [-0.024, 7.832, -6.24], [-3.973, 3.925, -6.219], [-3.9, 7.83, -6.271], [-3.872, 11.771, -6.211], [0.0, 1.96, -4.852], [0.0, 5.881, -4.852], [0.0, 9.802, -4.852], [-3.921, 5.881, -4.852], [-3.921, 9.802, -4.852], [-3.921, 13.722, -4.852], [-1.96, 13.722, -3.465], [-5.881, 9.802, -3.465], [1.96, 5.881, -3.465], [1.96, 9.802, -3.465], [-1.96, 5.881, -3.465], [-1.96, 9.802, -3.465], [-5.881, 7.841, -2.079], [1.96, 3.921, -2.079], [1.96, 7.841, -2.079], [-1.96, 3.921, -2.079], [-1.96, 7.841, -2.079], [-1.96, 11.762, -2.079], [-3.921, 3.921, -0.693], [-3.921, 7.841, -0.693], [-3.921, 11.762, -0.693], [0.0, 0.0, -0.693], [0.0, 3.921, -0.693], [0.0, 7.841, -0.693], [-3.921, 5.881, 0.693], [-3.921, 9.802, 0.693], [-3.921, 13.722, 0.693], [0.0, 1.96, 0.693], [0.0, 5.881, 0.693], [0.0, 9.802, 0.693], [1.96, 9.802, 2.079], [-1.96, 5.881, 2.079], [-1.96, 9.802, 2.079], [-5.881, 5.881, 2.079], [-5.881, 9.802, 2.079], [1.96, 5.881, 2.079], [-1.96, 3.921, 3.465], [-1.96, 7.841, 3.465], [-1.96, 11.762, 3.465], [-5.881, 7.841, 3.465], [1.96, 3.921, 3.465], [1.96, 7.841, 3.465], [0.0, 0.0, 4.852], [0.0, 3.921, 4.852], [0.0, 7.841, 4.852], [-3.921, 3.921, 4.852], [-3.921, 7.841, 4.852], [-3.921, 11.762, 4.852], [-0.016, 1.958, 6.328], [0.051, 5.894, 6.236], [-0.019, 9.791, 6.248], [-3.82, 5.867, 6.22], [-3.979, 9.808, 6.182], [-3.854, 13.709, 6.222], [-2.06, 9.651, 7.561], [-5.776, 5.894, 7.576], [1.88, 9.764, 7.779], [2.041, 5.801, 7.654], [-5.817, 9.782, 7.694], [-1.887, 5.96, 7.657], [-2.543, 7.782, 9.042], [-1.703, 11.662, 8.86], [-1.498, 4.063, 9.095], [2.124, 3.885, 9.146], [2.298, 7.695, 9.112], [-5.22, 7.876, 9.095], [-0.321, 8.445, 9.646], [-3.043, 13.895, 9.64], [0.136, 6.033, 9.741], [0.451, 10.706, 9.856], [0.251, 1.913, 9.859], [-4.914, 10.366, 11.45], [-3.473, 6.457, 10.798], [-3.399, 12.035, 11.013], [0.288, 3.43, 10.759], [-0.025, 0.55, 10.84], [-2.086, 9.999, 10.958], [-1.069, 12.57, 11.379], [-2.178, 4.593, 11.587], [2.506, 5.578, 11.216], [1.214, 8.31, 11.588], [-1.411, 7.326, 11.688], [-5.359, 7.589, 11.65], [-0.123, 2.022, 11.871], [3.333, 7.018, 11.924], [0.207, 10.494, 12.235], [0.2, 5.449, 12.228], [-3.337, 8.618, 12.414], [-1.72, 13.045, 13.144], [1.516, 7.954, 13.429], [-2.517, 5.134, 13.509], [-3.09, 11.899, 13.36], [-4.424, 13.11, 13.555], [-6.774, 7.768, 13.298], [-5.531, 10.571, 13.197], [3.139, 8.9, 13.918], [0.432, 3.362, 14.388], [-4.13, 6.016, 14.77], [0.698, 1.773, 13.412], [-1.409, 9.494, 13.75], [3.278, 7.08, 13.707], [-0.096, 12.023, 14.04], [1.856, 4.444, 13.797], [-0.992, 4.382, 14.069], [-2.723, 6.927, 14.104], [1.57, 9.67, 14.051], [0.253, 6.951, 14.068], [-5.699, 6.64, 14.184], [-4.462, 9.455, 14.215], [-0.299, 4.869, 15.838], [1.9, 2.136, 15.588], [-4.752, 7.644, 16.155], [-2.831, 4.919, 16.357], [-1.57, 2.22, 15.818], [3.862, 7.372, 15.652], [-1.98, 13.025, 15.844], [-0.44, 10.687, 15.31], [1.02, 7.465, 15.904], [2.805, 4.911, 15.69], [-3.472, 10.173, 15.64], [-1.226, 7.895, 14.769], [1.032, 11.062, 16.502], [2.588, 8.355, 16.47], [-3.558, 13.682, 16.426], [-1.927, 11.192, 16.244], [-0.314, 8.56, 16.39], [1.379, 5.733, 16.391], [-4.871, 11.088, 16.461], [-3.223, 8.537, 16.503], [-1.466, 5.992, 16.509], [0.023, 3.13, 16.369], [-6.27, 8.454, 16.336], [-4.39, 5.862, 16.607], [-2.555, 3.301, 18.253], [0.024, 1.444, 17.135], [-7.208, 6.047, 18.306], [-1.486, 11.408, 18.148], [0.064, 8.668, 18.212], [1.831, 6.147, 18.114], [-3.417, 11.94, 17.152], [-1.753, 9.436, 17.017], [-1.194, 6.069, 18.289], [1.414, 4.01, 17.212], [-5.792, 8.73, 18.11], [-2.947, 6.93, 17.243], [-1.447, 9.572, 18.869], [0.245, 6.888, 18.917], [1.881, 4.408, 18.94], [-4.358, 9.53, 18.847], [-2.724, 6.941, 19.021], [-1.084, 4.261, 18.878], [0.544, 1.745, 18.91], [-5.708, 6.966, 18.874], [-4.009, 4.265, 19.055], [-2.455, 1.665, 19.13], [3.146, 6.974, 18.962], [-3.017, 12.131, 18.917], [-0.077, 10.402, 19.775], [1.725, 7.748, 19.73], [-5.879, 12.331, 20.728], [-2.916, 10.365, 19.607], [-2.559, 7.023, 20.875], [0.32, 5.182, 19.454], [-5.771, 10.516, 19.363], [-4.223, 7.825, 19.543], [-2.541, 5.168, 19.64], [-0.855, 2.582, 19.682], [-7.194, 7.888, 19.586], [-5.398, 5.315, 19.565]]}}], "notes_on_the_results": {"notes": ["in cells 2 and 3 part of the thin contact has sheared or left its crystal's sites, and the interface energy includes what that gained", "in all of its cells the two crystals have mixed, so the interface isn't abrupt: the barrier there is that of the mixed layer found, and not of the contact's own crystal and face, and the interface energy includes the heat of that reaction, as far as this thin cell and short search let it go", "the search could add or remove atoms at the chemical potentials given, as if from a reservoir, and the interface energy includes what that gained; had the two crystals been their only source, with pure elements left over, the same cells would give −0.82 J/m², or less if those elements reacted in turn", "in cell 4 the thin contact has sheared, changed its structure or lost its order, as most atoms in its middle have left its crystal's sites, and the interface energy includes what that gained"]}, "run_times": ["structure search with the learned potential PET-MAD, 8 runs (121 to 245 atoms): 480 to 1,421 s each on 16 vCPUs (AMD EPYC, Intel Xeon).", "r²SCAN relaxation in our DFT code (121 atoms): 344 s on 16 vCPUs (Intel Xeon).", "r²SCAN single point in our DFT code (121 atoms): 886 s on 16 vCPUs (Intel Xeon).", "structure search with the learned potential PET-MAD, 3 runs (186 to 246 atoms): 1,212 to 1,821 s each on 16 vCPUs (Intel Xeon).", "r²SCAN relaxation of a contact's cell in our DFT code, 2 runs (234 to 246 atoms): 190 to 296 s each on 32 vCPUs (AMD EPYC, Intel Xeon).", "r²SCAN single point of a contact's cell in our DFT code, 3 runs (186 to 246 atoms): 180 to 484 s each on 32 vCPUs (AMD EPYC, Intel Xeon).", "r²SCAN single point of the bulk semiconductor in our DFT code (2 atoms): 5 s on 16 vCPUs (AMD EPYC).", "r²SCAN single points of the bulk references in our DFT code, 3 runs (2 atoms): 4 to 5 s each on 16 vCPUs (AMD EPYC, Intel Xeon).", "r²SCAN single points of the bulk references in our DFT code, 3 runs (1 to 2 atoms): 3 to 7 s each on 8 vCPUs (AMD EPYC, Intel Xeon).", "r²SCAN relaxation of a contact's cell in our DFT code (186 atoms): 392 s on 16 vCPUs (AMD EPYC)."]}